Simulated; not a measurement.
{"material": "amorphous Sc₀.₆Si₀.₄O₁.₇ on 4H-SiC", "family": "amorphous insulators on GaN and silicon carbide", "design": {"channel": "4H-SiC", "host": "Sc", "guest": "Si", "share": 0.4, "nitrogen": 0}, "what": "one cell of amorphous Sc₀.₆Si₀.₄O₁.₇", "formula": "Sc24O68Si16", "method": "Quenched from the melt with the learned potential PET-MAD, which also gave the vibrations, and relaxed with its cell in r²SCAN (our DFT code). The gap with vibrations is from one snapshot, so its difference from the gap at rest is noisy. A gap is at Γ. It passes over one filled level for every 20 anions, and up to as many empty ones that are spread over fewer than ten atoms. The optical permittivity is from r²SCAN in VASP.", "check_against_measurements": {"summary": "Barriers for holes were compared with 18 photoemission values from three groups, mostly of simple oxides on GaN. A change of insulator within one group's values was 0.63 eV off, against 1.03 eV for predicting no change, but among the metal oxides alone it was hardly better than predicting no change. Barriers for electrons failed the same check (1.6 eV off, no better than no change), and oxynitrides, the interface's own dipole and the other properties are unchecked.", "properties": {"barrier for holes": {"bar": "missed, with an error in a change of 0.63 eV, where 0.5 was allowed and predicting no change gives 1.03", "least_change_taken_as_resolved": "0.65 eV"}}, "failed": {"barrier for electrons": "an error in a change of 1.63 eV, against a bar of 0.50 and 1.60 for predicting no change"}}, "known_limit": "Against 12 measured cases on GaN and SiC, ten of this method's conduction edges were within about 0.8 eV, as often high as low. MgO's was about 3 eV too low, and that of an oxide of Al and Ti 1.5 eV too high. So a change in the barrier for electrons between insulators was no better than predicting none.", "caveats": ["By our own rule, a cell is partly crystallised if its cations' strongest Bragg peak is over half a perfect crystal's. Glassy ones have 0.15 to 0.4 of it, and some lie between.", "The hybrid's gaps of these glasses can miss those of real films by about 2 eV either way. Silica's is 9.9 eV against a measured 8.9 (Afanas'ev and Stesmans, 2000), and MgO's barriers on GaN are 2.3 eV for holes and 0.1 for electrons, against a measured 1.2 and 2.8 (Supardan and colleagues, 2019)."], "quench_ps": 14.4, "partly_crystallised": false, "density_g_cm3": 3.165, "optical_permittivity_zz": 3.3, "gap_ev": {"r2scan": 4.888, "hse06": 5.98, "dielectric_dependent_pbe0": 7.293, "dielectric_dependent_pbe0_with_vibrations": 7.191}, "cations": {"Sc": {"anions_around": 6.042, "median_bond_angstrom": 2.11}, "Si": {"anions_around": 4.0, "median_bond_angstrom": 1.625}}, "largest_force_left_ev_angstrom": 0.027, "structure_from_learned_potential": {"lattice_angstrom": [[11.132, 0.0, 0.0], [0.0, 11.132, 0.0], [0.0, 0.0, 11.132]], "sites_fractional": [["Si", 0.8954, 0.302, 0.4148], ["O", 0.5971, 0.7926, 0.5063], ["O", 0.8764, 0.9411, 0.9951], ["Si", 0.7773, 0.084, 0.5344], ["Sc", 0.0249, 0.0341, 0.4343], ["Si", 0.5464, 0.9024, 0.9207], ["O", 0.1531, 0.5399, 0.5325], ["Sc", 0.2606, 0.8688, 0.3645], ["Sc", 0.389, 0.2807, 0.5453], ["O", 0.3861, 0.1104, 0.4707], ["Sc", 0.07, 0.7156, 0.518], ["O", 0.3013, 0.549, 0.229], ["O", 0.7766, 0.3651, 0.3597], ["Sc", 0.6777, 0.4566, 0.0419], ["Sc", 0.0901, 0.973, 0.1639], ["Sc", 0.6465, 0.6968, 0.1382], ["Si", 0.6294, 0.6677, 0.8148], ["O", 0.6573, 0.1063, 0.4549], ["Sc", 0.7146, 0.9886, 0.1411], ["O", 0.4899, 0.4022, 0.7903], ["O", 0.5462, 0.7926, 0.8223], ["O", 0.3132, 0.7093, 0.6993], ["O", 0.6055, 0.8515, 0.0419], ["Si", 0.4602, 0.1665, 0.0988], ["O", 0.2013, 0.7345, 0.9052], ["O", 0.6307, 0.6068, 0.9469], ["Sc", 0.2563, 0.0459, 0.9045], ["O", 0.5544, 0.0587, 0.0921], ["O", 0.972, 0.4102, 0.4694], ["O", 0.5424, 0.1853, 0.7551], ["O", 0.746, 0.3743, 0.7023], ["O", 0.1227, 0.9883, 0.9844], ["O", 0.9066, 0.6907, 0.972], ["O", 0.1923, 0.6988, 0.3786], ["Si", 0.9059, 0.8099, 0.0553], ["O", 0.0301, 0.8008, 0.1298], ["O", 0.6869, 0.5602, 0.499], ["O", 0.3689, 0.8755, 0.5142], ["O", 0.2153, 0.509, 0.8292], ["Sc", 0.6289, 0.2511, 0.3455], ["O", 0.2937, 0.1874, 0.6837], ["O", 0.663, 0.9341, 0.2999], ["O", 0.4838, 0.2346, 0.2278], ["Si", 0.1471, 0.2057, 0.6919], ["Sc", 0.9167, 0.638, 0.7956], ["O", 0.9615, 0.5358, 0.662], ["O", 0.6848, 0.6863, 0.3192], ["Si", 0.4101, 0.5823, 0.1389], ["O", 0.9666, 0.2329, 0.3076], ["Sc", 0.973, 0.0918, 0.9278], ["O", 0.74, 0.0797, 0.6738], ["O", 0.1193, 0.157, 0.8263], ["Sc", 0.2699, 0.0124, 0.5907], ["O", 0.8522, 0.4684, 0.8981], ["O", 0.7725, 0.5573, 0.1495], ["Si", 0.6, 0.6614, 0.4377], ["O", 0.4626, 0.2503, 0.9774], ["O", 0.6325, 0.0032, 0.8629], ["O", 0.354, 0.5819, 0.002], ["O", 0.7996, 0.8064, 0.1584], ["O", 0.1292, 0.8965, 0.4976], ["O", 0.239, 0.9248, 0.7545], ["Sc", 0.306, 0.5227, 0.4183], ["O", 0.3798, 0.4584, 0.5826], ["O", 0.9892, 0.5636, 0.2434], ["O", 0.2987, 0.3252, 0.396], ["O", 0.6734, 0.3164, 0.9155], ["O", 0.9127, 0.7074, 0.429], ["Sc", 0.8353, 0.5628, 0.3431], ["Sc", 0.3169, 0.1626, 0.3106], ["Sc", 0.1372, 0.6659, 0.2065], ["Si", 0.0506, 0.4536, 0.5878], ["O", 0.5342, 0.5039, 0.1418], ["O", 0.5221, 0.9755, 0.6501], ["Sc", 0.3665, 0.5295, 0.7386], ["Si", 0.8942, 0.2224, 0.1754], ["O", 0.1068, 0.1137, 0.5852], ["Sc", 0.4081, 0.8967, 0.1337], ["O", 0.3241, 0.111, 0.1055], ["Sc", 0.5274, 0.9641, 0.4343], ["O", 0.544, 0.6105, 0.7077], ["O", 0.8529, 0.9664, 0.4986], ["O", 0.1186, 0.562, 0.0452], ["Sc", 0.9399, 0.5166, 0.0747], ["Si", 0.2011, 0.7809, 0.766], ["O", 0.8746, 0.3494, 0.1098], ["Sc", 0.6106, 0.4467, 0.6146], ["O", 0.1009, 0.3385, 0.6602], ["O", 0.8717, 0.1951, 0.5115], ["O", 0.7623, 0.1618, 0.2015], ["O", 0.0699, 0.7487, 0.709], ["O", 0.4628, 0.6194, 0.4224], ["O", 0.5591, 0.3222, 0.4923], ["O", 0.2415, 0.844, 0.1835], ["Si", 0.8034, 0.3445, 0.8317], ["O", 0.4073, 0.9374, 0.9431], ["O", 0.9863, 0.1377, 0.1007], ["O", 0.4136, 0.9635, 0.2962], ["Sc", 0.819, 0.8496, 0.3527], ["Si", 0.6089, 0.0583, 0.7306], ["Sc", 0.4698, 0.7929, 0.6401], ["O", 0.461, 0.7191, 0.1637], ["O", 0.758, 0.6961, 0.7601], ["O", 0.8813, 0.2263, 0.8521], ["Si", 0.2183, 0.5927, 0.9454], ["O", 0.174, 0.0479, 0.319], ["O", 0.9499, 0.9589, 0.2873], ["Si", 0.5388, 0.2874, 0.8585]]}, "structure_after_r2scan": {"lattice_angstrom": [[10.941, 0.058, -0.063], [0.058, 11.132, 0.21], [-0.063, 0.21, 11.275]], "sites_fractional": [["Si", 0.8965, 0.3045, 0.4103], ["O", 0.6025, 0.7927, 0.5072], ["O", 0.8726, 0.9456, 0.9974], ["Si", 0.7789, 0.0825, 0.532], ["Sc", 0.0263, 0.0315, 0.4307], ["Si", 0.5471, 0.899, 0.9202], ["O", 0.1576, 0.5365, 0.5402], ["Sc", 0.2641, 0.8647, 0.3671], ["Sc", 0.389, 0.2779, 0.5413], ["O", 0.3869, 0.1111, 0.4657], ["Sc", 0.0711, 0.7122, 0.5233], ["O", 0.3009, 0.5501, 0.2318], ["O", 0.7749, 0.3694, 0.3544], ["Sc", 0.6782, 0.4486, 0.0569], ["Sc", 0.0933, 0.9749, 0.1634], ["Sc", 0.6494, 0.6959, 0.1385], ["Si", 0.6261, 0.6615, 0.8207], ["O", 0.6574, 0.1055, 0.451], ["Sc", 0.7172, 0.9907, 0.1415], ["O", 0.4788, 0.4, 0.79], ["O", 0.5417, 0.7882, 0.8283], ["O", 0.3113, 0.7104, 0.694], ["O", 0.6082, 0.852, 0.0431], ["Si", 0.456, 0.1655, 0.101], ["O", 0.2113, 0.735, 0.9044], ["O", 0.6302, 0.598, 0.9519], ["Sc", 0.2536, 0.0418, 0.8925], ["O", 0.5514, 0.0568, 0.0962], ["O", 0.9711, 0.4121, 0.4673], ["O", 0.5492, 0.1879, 0.7606], ["O", 0.7419, 0.3826, 0.7074], ["O", 0.1238, 0.9926, 0.9859], ["O", 0.9043, 0.6955, 0.9722], ["O", 0.1919, 0.6953, 0.3813], ["Si", 0.9052, 0.8115, 0.055], ["O", 0.0331, 0.8037, 0.1269], ["O", 0.6857, 0.5592, 0.5009], ["O", 0.3737, 0.8763, 0.5156], ["O", 0.2117, 0.5123, 0.8326], ["Sc", 0.626, 0.2555, 0.345], ["O", 0.2935, 0.1822, 0.6815], ["O", 0.6654, 0.9344, 0.2989], ["O", 0.481, 0.2339, 0.2261], ["Si", 0.1436, 0.2007, 0.6836], ["Sc", 0.9175, 0.6353, 0.7961], ["O", 0.9587, 0.5429, 0.6544], ["O", 0.6854, 0.6878, 0.3196], ["Si", 0.412, 0.5779, 0.1421], ["O", 0.9676, 0.2398, 0.3031], ["Sc", 0.9695, 0.0933, 0.929], ["O", 0.7424, 0.0781, 0.6699], ["O", 0.1105, 0.1463, 0.8136], ["Sc", 0.2743, 0.011, 0.5868], ["O", 0.8628, 0.472, 0.8944], ["O", 0.7745, 0.5592, 0.1517], ["Si", 0.6011, 0.6646, 0.4378], ["O", 0.46, 0.2474, 0.9771], ["O", 0.6372, 0.9973, 0.8615], ["O", 0.3575, 0.5707, 0.0066], ["O", 0.8027, 0.8053, 0.1611], ["O", 0.1318, 0.893, 0.4989], ["O", 0.239, 0.9236, 0.7514], ["Sc", 0.3058, 0.5261, 0.4182], ["O", 0.3892, 0.4562, 0.5781], ["O", 0.9921, 0.5615, 0.2416], ["O", 0.2949, 0.328, 0.3957], ["O", 0.6716, 0.3256, 0.9193], ["O", 0.9179, 0.704, 0.4262], ["Sc", 0.8386, 0.5631, 0.341], ["Sc", 0.3117, 0.1684, 0.309], ["Sc", 0.1392, 0.6675, 0.2078], ["Si", 0.0462, 0.4545, 0.5873], ["O", 0.5362, 0.4959, 0.1554], ["O", 0.5202, 0.9789, 0.6544], ["Sc", 0.3575, 0.5277, 0.7301], ["Si", 0.8911, 0.2256, 0.1738], ["O", 0.1086, 0.1157, 0.5742], ["Sc", 0.41, 0.898, 0.1355], ["O", 0.3191, 0.1116, 0.1135], ["Sc", 0.5313, 0.9634, 0.431], ["O", 0.5401, 0.6097, 0.7123], ["O", 0.8551, 0.9648, 0.4976], ["O", 0.1206, 0.5665, 0.0469], ["Sc", 0.9412, 0.5216, 0.0741], ["Si", 0.2024, 0.7801, 0.7654], ["O", 0.864, 0.3537, 0.1064], ["Sc", 0.6022, 0.4471, 0.6126], ["O", 0.0948, 0.3359, 0.6603], ["O", 0.8722, 0.195, 0.506], ["O", 0.7588, 0.1651, 0.2029], ["O", 0.068, 0.7485, 0.713], ["O", 0.4608, 0.6284, 0.4204], ["O", 0.561, 0.3198, 0.4915], ["O", 0.2427, 0.8445, 0.1881], ["Si", 0.8022, 0.3523, 0.8352], ["O", 0.408, 0.9416, 0.9437], ["O", 0.9831, 0.1421, 0.1], ["O", 0.4165, 0.9556, 0.2972], ["Sc", 0.8215, 0.8488, 0.3535], ["Si", 0.6113, 0.0593, 0.7317], ["Sc", 0.476, 0.7935, 0.6427], ["O", 0.4613, 0.7151, 0.1576], ["O", 0.7547, 0.695, 0.7643], ["O", 0.8767, 0.2299, 0.8563], ["Si", 0.222, 0.5917, 0.9474], ["O", 0.1752, 0.0455, 0.3186], ["O", 0.9503, 0.9599, 0.285], ["Si", 0.5375, 0.2887, 0.8607]]}, "run_times": ["r²SCAN and HSE06 on the channel's crystal in our DFT code (8 atoms): 8 s on 16 vCPUs (Intel Xeon).", "melt, quench and vibrations of the glass with PET-MAD, 6 runs (108 atoms): 976 to 2,361 s each on 4 vCPUs (AMD EPYC, Intel Xeon).", "r²SCAN relaxation of the glass in our DFT code, 6 runs (108 atoms): 105 to 557 s each on 16 vCPUs (AMD EPYC, Intel Xeon).", "levels of the glass in our DFT code, once with HSE06 and twice with dielectric-dependent PBE0, 6 runs (108 atoms): 223 to 431 s each on 16 vCPUs (AMD EPYC).", "melt and quench of the insulator on the channel with PET-MAD, 10 runs (288 atoms): 1,111 to 1,510 s each on 16 vCPUs (AMD EPYC).", "r²SCAN relaxation of the stack in our DFT code, 10 runs (384 atoms): 168 to 946 s each on 16 vCPUs (AMD EPYC, Intel Xeon)."]}